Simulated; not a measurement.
{"formula": "Rb2Pu3VO12", "space_group": "P1", "property": "band gap", "method": {"name": "HSE06, without phonons or spin–orbit coupling", "program": "dft", "known_error": "We have no test on such magnets, and in our tests on four magnetic dioxides of actinides HSE06 missed the measured gap by 0.3 eV on average."}, "notes": ["The least direct gap is taken within one spin.", "Spin–orbit coupling, which is left out, splits a partly filled f shell, and may change this gap markedly.", "The remaining notes are on the crystal's structure and ground state.", "A partly filled 5f shell has several states in r²SCAN, and a calculation can end in one that is up to 0.1 eV per atom above the lowest, with another gap and another ranking of the magnetic orders. An order of the 5f electrons can distort a crystal far more here than it really does: in our tests it strained a cubic one by 3.5%.", "r²SCAN puts the filled 5f levels of plutonium too high and the empty ones too low, so the real gap may be much wider than r²SCAN's, as it was by 1.5 to 2 eV in our tests of three dioxides.", "r²SCAN can choose the wrong magnetic order, or give one to a crystal that really has none."], "caution": "The crystal's structure or ground state is in some doubt; see the notes after the results.", "values": {"band_gap_eV": 2.59, "gap_type": "between opposite spins", "valence_top_at": "Γ", "conduction_bottom_at": "Γ", "least_direct_gap_eV": 2.67, "least_direct_gap_at": "Γ", "band_gap_with_spin_orbit_eV": null}, "structure": {"cell": {"a": 7.149, "b": 7.832, "c": 7.883, "alpha": 61.44, "beta": 63.85, "gamma": 62.91}, "sites": [["Rb", "1a", 0, 0, 0], ["Rb", "1a", 0.2429, 0.2597, 0.2756], ["Pu", "1a", 0.5488, 0.7354, 0.1638], ["Pu", "1a", 0.5621, 0.7245, 0.666], ["Pu", "1a", 0.563, 0.2323, 0.6569], ["V", "1a", 0.0595, 0.5877, 0.8073], ["O", "1a", 0.2091, 0.7407, 0.728], ["O", "1a", 0.2308, 0.3337, 0.8306], ["O", "1a", 0.2621, 0.8963, 0.2383], ["O", "1a", 0.4595, 0.6804, 0.9963], ["O", "1a", 0.4663, 0.0089, 0.6081], ["O", "1a", 0.4807, 0.4466, 0.4189], ["O", "1a", 0.626, 0.0254, 0.9035], ["O", "1a", 0.6404, 0.7907, 0.3264], ["O", "1a", 0.6492, 0.442, 0.7289], ["O", "1a", 0.8475, 0.164, 0.5004], ["O", "1a", 0.8918, 0.5782, 0.051], ["O", "1a", 0.9078, 0.6772, 0.6542]], "relaxed_in": "r²SCAN", "starting_structure": "a calculated one from the Alexandria database"}, "ground_state": {"method": "r²SCAN", "program": "dft", "energy_above_hull_meV_per_atom": 92, "band_gap_eV": 1.02, "band_gap_with_spin_orbit_eV": 0.82, "magnetic_order": "ferrimagnetic", "kind_of_order_is_decided_in_this_method": false}, "notes_on_the_results": {"notes": ["The valence top is in the minority spin, and the conduction bottom in the other.", "HSE06 with spin–orbit coupling isn't set up here for magnets. The change that the coupling makes in r²SCAN would leave a gap of 2.40 eV, but what it does to this partly filled shell there needn't hold in HSE06.", "The remaining notes are on the crystal's structure and ground state.", "The crystal's relaxation began in space group R-3m with 18 atoms in the primitive cell, and didn't keep that symmetry.", "The ground state's moments on plutonium are the spins alone, without the orbital moments that spin–orbit coupling brings. The real moments on plutonium, and their order, may be quite different, or they may vanish.", "Against the structure on which the magnetic orders were first compared, the lowest one's relaxation strains the crystal by up to 7.1% and shifts atoms by up to 1.03 Å."]}, "run_times": {"this_property": ["HSE06 single point with band energies, 2 runs (18 atoms, 3×3×3 k-mesh, bands at 7 k-points, spin-polarised): 15 to 19 min each on 16 vCPUs (Intel Xeon).", "PBEsol+U single point, 2 runs (18 atoms, 12 k-points, spin-polarised): 71 s to 2.2 min each on 4 vCPUs (Intel Xeon).", "PBEsol+U search for the lowest filling of the orbitals (18 atoms, 12 k-points, spin-polarised, light settings): 6.6 min on 4 vCPUs (Intel Xeon).", "Together these used 9.8 vCPU-hours."]}}